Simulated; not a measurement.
{"material": "Hf0.5Zr0.5O2 with Si on 6.25% of the cation sites, as a (001) film at +3% biaxial strain", "wanted": "its permittivity, stiffness and piezoelectric constants", "series": ["Hf0.5Zr0.5O2 with 2 Si on cation sites, in a cell of 32 formula units, as a (001) film: the strain changes", "Fluorite oxides with 2 Si on cation sites, in a cell of 32 formula units, as a (001) film at +3% strain: the host changes", "Hf0.5Zr0.5O2 with 2 X on cation sites, in a cell of 32 formula units, as a (001) film at +3% strain: the element X changes"], "method": "Plane-wave PAW DFT in our DFT code, at 0 K, in a neutral periodic cell of 32 formula units, Hf15Zr15Si2O64, with a smooth cutoff centred at 570 eV (510 in HSE06). Structures were searched with the learned potential PET-MAD, and relaxed on the forces of r²SCAN+rVV10. The cations are in one fixed quasi-random arrangement. The search for the tetragonal phase leans against forms in which Hf and Zr lose their eighth bond, so such a form can lie lower. The film is a bulk cell with no surfaces, whose plane is held at this strain from the same composition's stress-free polar phase (positive is tensile). It can stretch and shear out of that plane. The other phases are clamped to that plane, each in the lowest of the orientations that fit it best. One that wasn't found may last in an orientation that fits less well. Values in r²SCAN, PBEsol and LDA are each relaxed again in that functional, on its own lattice. Gaps are between the last filled and the first empty level on four k-points that include Γ, after a search for lower electronic states, and HSE06's are on the r²SCAN+rVV10 structures. Optical permittivities and Born charges are by perturbation theory, on k-points that our DFT code refines. The ions' harmonic response, the stiffness and the Berry phases are by finite differences on the k-point (¼, ¼, ¼).", "definitions": "Permittivities are relative and at fixed strain, stiffnesses are at fixed field, and piezoelectric constants are the proper ones. All are those of one domain, with no part from moving walls, hopping defects or a change of phase. Axes 1, 2 and 3 are x, y and z, which lie along or near each cell's a, b and c. In the polar phase a is the long axis, and c points along the polarisation as counted from the fluorite structure. The tetragonal phase has a cell like the fluorite's, and its fourfold axis is that of its largest shift, which is usually a. d33f is along the normal of the film, with the plane across it clamped. A mean is a third of the trace. Stiffnesses are the slopes of the stress in the strained state, and C13 is that of σ3. The effective polar frequency is that at which one vibration with all the Born charges' strength would give the ions' part of the permittivity. The shifts are means along axis 3, for a field or a strain along it, and linearity is tested only there. Coordinations are Hoppe's effective ones.", "known_errors": ["Mean errors of r²SCAN+rVV10 against measurements at room temperature, with marks that were set beforehand: monoclinic and polar fluorites' static permittivity, 17% on 4 values (mark 25%); bulk yttria-stabilised zirconia's static permittivity, 21% on 4 values (mark 20%) and 44% on 1 change with doping, which misses; doped tetragonal and cubic films' static permittivity, 41% on 6 values (mark 25%), which misses; yttria-stabilised zirconia's optical permittivity, 9% on 1 value (mark 10%).", "For HfO2 and its alloys alone, the sizes were off by these amounts: static permittivity −31 to +145% (8 values).", "For ZrO2 and its alloys alone, the sizes were off by these amounts: static permittivity −11 to +27% (6 values); optical permittivity +9% (1 value).", "Laboratories differ by up to about half on these permittivities. Stiffnesses, piezoelectric constants, strained films and uncompensated vacancies weren't checked against measurements.", "Against denser k-meshes, in one or two doped cells, the semilocal permittivities, stiffnesses and e33 moved by 0.2% at most, and the shears' e by under 2%, but the one k-point splits tetragonal HfO2's two equal principal values by up to 6%.", "In 16 polar cells VASP, along our DFT code's patterns of shifts, differed on average by 2.9% in the ions' part of ε33, 3.7% in e33 and 0.6% in C33.", "In 3 doped hafnias, the standard deviation between two or three quasi-random arrangements was 0 to 2% in the monoclinic phase's mean static permittivity, 1 to 5% in the polar one's, 18 to 39% in the tetragonal one's and 7 to 43% in e33.", "In 5 doped zirconias, the standard deviation between two or three quasi-random arrangements was 0 to 1% in the monoclinic phase's mean static permittivity, 1 to 10% in the polar one's, 2 to 7% in the tetragonal one's and 3 to 32% in e33."], "phases": {"polar orthorhombic (Pca2₁)": {"not_found": "It relaxed to a structure nearer to the monoclinic phase. It ended 0.20 Å rms from the pure monoclinic phase, with 0 atoms over 0.7 Å from its sites, and 26% of the way to the Pbcn phase."}, "tetragonal (P4₂/nmc)": {"not_found": "It relaxed to a structure nearer to the monoclinic phase. It ended 0.20 Å rms from the pure monoclinic phase, with 0 atoms over 0.7 Å from its sites, and 26% of the way to the Pbcn phase."}, "monoclinic (P2₁/c)": {"orientation": "It has its long axis (when stress-free) in the film's plane and its twofold axis in the film's plane.", "mean_static_permittivity": {"r²SCAN+rVV10": 18.3, "r²SCAN": 18.8, "PBEsol": 19.1, "LDA": 18.1}, "static_permittivity_normal_to_the_film": {"r²SCAN+rVV10": 19.8, "r²SCAN": 20.3, "PBEsol": 20.7, "LDA": 19.7}, "static_permittivity's_principal_values": {"r²SCAN+rVV10": [15.9, 19.0, 20.1], "r²SCAN": [16.3, 19.6, 20.7], "PBEsol": [16.7, 19.7, 20.9], "LDA": [15.9, 18.6, 19.7]}, "mean_optical_permittivity": {"r²SCAN+rVV10": 4.6, "r²SCAN": 4.57, "PBEsol": 4.99, "LDA": 5.01}, "gap_eV": {"r²SCAN+rVV10": 4.3, "r²SCAN": 4.3, "PBEsol": 3.73, "LDA": 3.72, "HSE06": 5.43}, "lattice_constants_A": {"r²SCAN+rVV10": [5.453, 5.173, 5.099], "r²SCAN": [5.479, 5.185, 5.113], "PBEsol": [5.441, 5.168, 5.095], "LDA": [5.384, 5.129, 5.051]}, "what_explains_them_in_r²SCAN+rVV10": {"angles_deg": [89.9, 100.2, 90.0], "volume_per_cation_site_A3": 35.39, "density_g_per_cm3": 7.517, "by_element": {"Si": {"coordination": 4.0, "bond_A": 1.67, "bader_charge_e": 3.29, "mean_born_charge_e": 3.85, "shift_against_O_pm_per_MV_per_cm": 0.3}, "Hf": {"coordination": 6.4, "bond_A": 2.125, "bader_charge_e": 2.72, "mean_born_charge_e": 5.14, "shift_against_O_pm_per_MV_per_cm": 0.64}, "Zr": {"coordination": 6.5, "bond_A": 2.14, "bader_charge_e": 2.68, "mean_born_charge_e": 5.2, "shift_against_O_pm_per_MV_per_cm": 0.64}, "O": {"coordination": 3.0, "bond_A": 2.079, "bader_charge_e": -1.37, "mean_born_charge_e": -2.54}}, "mean_stress_in_the_plane_GPa": 5.7, "effective_polar_frequency_per_cm": 342, "ions'_part_of_the_permittivity_33": {"linear": 15.2, "between fields of ±1 MV/cm": 15.2}}}}, "changes": {"from": "Hf0.5Zr0.5O2 with Si on 6.25% of the cation sites, as a (001) film at 0% biaxial strain", "the monoclinic phase's static permittivity normal to the film, with its long axis (when stress-free) in the film's plane and its twofold axis in the film's plane": {"r²SCAN": -0.8, "PBEsol": -1.0, "LDA": -1.0, "methods_agree_on_the_sign": "yes", "note": "In at least one method the other case's monoclinic cell is far from its pure phase."}}, "r²SCAN+rVV10_structure_of_the_monoclinic_phase": {"cell_A": [[10.906, 0.0, 0.0], [0.0, 10.347, 0.0], [-1.81, 0.012, 10.035]], "fractional_positions": {"Si": "0.9828 0.0141 0.9620; 0.2345 0.2419 0.4581", "Hf": "0.9795 0.5268 0.0090; 0.0108 0.7843 0.2281; 0.9770 0.5247 0.5064; 0.0186 0.2708 0.7393; 0.2719 0.4865 0.2255; 0.2606 0.4628 0.7240; 0.5234 0.2698 0.2362; 0.5131 0.7754 0.2356; 0.4860 0.0211 0.5154; 0.4827 0.5230 0.5028; 0.5223 0.2561 0.7391; 0.7257 0.7256 0.0140; 0.7748 0.9823 0.2430; 0.7712 0.4772 0.2323; 0.7705 0.9745 0.7357", "Zr": "0.0202 0.2729 0.2292; 0.9892 0.0315 0.5204; 0.0243 0.7689 0.7256; 0.2360 0.2256 0.0148; 0.2346 0.7229 0.9959; 0.2675 0.9905 0.2369; 0.2278 0.7278 0.5010; 0.2708 0.9832 0.7282; 0.4815 0.0162 0.0086; 0.4809 0.5132 0.0036; 0.5170 0.7660 0.7327; 0.7405 0.2205 0.0202; 0.7317 0.2296 0.5127; 0.7313 0.7289 0.5090; 0.7660 0.4745 0.7394", "O": "0.1631 0.1502 0.1733; 0.1127 0.3910 0.0997; 0.1397 0.6390 0.1412; 0.0699 0.9267 0.0827; 0.0878 0.1772 0.4264; 0.2009 0.3522 0.3419; 0.0497 0.6637 0.3962; 0.1883 0.8489 0.3283; 0.1272 0.1139 0.6722; 0.0924 0.3882 0.6113; 0.1412 0.6236 0.6405; 0.1145 0.8781 0.5890; 0.0553 0.1442 0.9223; 0.1900 0.3377 0.8470; 0.0553 0.6577 0.8955; 0.1949 0.8424 0.8369; 0.3966 0.1265 0.1482; 0.3641 0.3716 0.0962; 0.3912 0.6260 0.1397; 0.3469 0.8723 0.1016; 0.3128 0.1151 0.4164; 0.4435 0.4072 0.3386; 0.3080 0.5972 0.3927; 0.4396 0.9127 0.3440; 0.4130 0.1011 0.6685; 0.3210 0.3264 0.5820; 0.3874 0.6089 0.6413; 0.3628 0.8633 0.5917; 0.3099 0.0917 0.9038; 0.4381 0.3947 0.8296; 0.3033 0.5815 0.8944; 0.4405 0.8926 0.8467; 0.6412 0.1174 0.1526; 0.6137 0.3699 0.0937; 0.6376 0.6160 0.1466; 0.5989 0.8682 0.0959; 0.5592 0.1555 0.4042; 0.6936 0.3447 0.3419; 0.5543 0.6586 0.4001; 0.6890 0.8482 0.3446; 0.6463 0.1181 0.6499; 0.5960 0.3735 0.6000; 0.6390 0.6193 0.6424; 0.6131 0.8765 0.5997; 0.5722 0.1417 0.9047; 0.6991 0.3291 0.8423; 0.5553 0.6474 0.8971; 0.6945 0.8405 0.8439; 0.8855 0.1376 0.1690; 0.8635 0.3755 0.0940; 0.8898 0.6261 0.1471; 0.8433 0.8616 0.1137; 0.8165 0.1000 0.4108; 0.9450 0.4071 0.3425; 0.8021 0.5926 0.3986; 0.9499 0.9173 0.3480; 0.8866 0.1299 0.6579; 0.8530 0.3752 0.5989; 0.8896 0.6291 0.6440; 0.8621 0.8751 0.6002; 0.8324 0.0707 0.9257; 0.9426 0.4053 0.8475; 0.8044 0.5936 0.9026; 0.9534 0.9119 0.8367"}}, "run_times": ["one phase's search with PET-MAD, and its r²SCAN+rVV10 relaxations in our DFT code, 3 runs (96 atoms): 593 to 823 s each on 4 vCPUs (AMD EPYC).", "one phase's search with PET-MAD, and its r²SCAN+rVV10 relaxations in our DFT code, 3 runs (96 atoms): 344 to 672 s each on 8 vCPUs (AMD EPYC).", "one phase's r²SCAN+rVV10 relaxations in our DFT code as a clamped film, with starts and steps from PET-MAD, 3 runs (96 atoms): 330 to 991 s each on 8 vCPUs (Intel Xeon).", "r²SCAN+rVV10 relaxations and responses to fields and strains, for 1 phase, in our DFT code (96 atoms): 1,542 s on 16 vCPUs (Intel Xeon).", "the phases relaxed again in r²SCAN, in our DFT code, with steps from PET-MAD (96 atoms): 311 s on 8 vCPUs (Intel Xeon).", "r²SCAN relaxations and responses to fields and strains, for 1 phase, in our DFT code (96 atoms): 1,445 s on 16 vCPUs (Intel Xeon).", "the phases relaxed again in PBEsol, in our DFT code, with steps from PET-MAD (96 atoms): 206 s on 8 vCPUs (Intel Xeon).", "PBEsol relaxations and responses to fields and strains, for 1 phase, in our DFT code (96 atoms): 333 s on 16 vCPUs (AMD EPYC).", "the phases relaxed again in LDA, in our DFT code, with steps from PET-MAD (96 atoms): 216 s on 8 vCPUs (Intel Xeon).", "LDA relaxations and responses to fields and strains, for 1 phase, in our DFT code (96 atoms): 274 s on 16 vCPUs (Intel Xeon).", "HSE06 single points in our DFT code, with a search for lower electronic states (96 atoms): 536 s on 16 vCPUs (Intel Xeon)."]}